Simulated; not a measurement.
{"formula": "Ca3ZnPu2N6", "space_group": "C2/m", "property": "band gap", "method": {"name": "HSE06, without phonons or spin–orbit coupling", "program": "dft", "known_error": "We have no test on such magnets, and in our tests on four magnetic dioxides of actinides HSE06 missed the measured gap by 0.3 eV on average."}, "notes": ["Whether the gap is direct is judged in the zone of the magnetic cell, which is twice as large as the crystal's primitive cell and folds its bands.", "Spin–orbit coupling, which is left out, splits a partly filled f shell, and may change this gap markedly.", "The remaining notes are on the crystal's structure and ground state.", "A partly filled 5f shell has several states in r²SCAN, and a calculation can end in one that is up to 0.1 eV per atom above the lowest, with another gap and another ranking of the magnetic orders.", "r²SCAN puts the filled 5f levels of plutonium too high and the empty ones too low, so the real gap may be much wider than r²SCAN's.", "r²SCAN can choose the wrong magnetic order, or give one to a crystal that really has none."], "caution": "The crystal's structure or ground state is in some doubt; see the notes after the results.", "values": {"band_gap_eV": 2.59, "gap_type": "direct", "least_direct_gap_eV": 2.59, "band_gap_with_spin_orbit_eV": null}, "structure": {"cell": {"a": 5.637, "b": 10.964, "c": 5.708, "beta": 100.72}, "sites": [["Ca", "2a", 0, 0, 0], ["Ca", "4g", 0, 0.346, 0], ["Zn", "2d", 0, 0.5, 0.5], ["Pu", "4h", 0, 0.1631, 0.5], ["N", "4i", 0.2675, 0, 0.7195], ["N", "8j", 0.2007, 0.1753, 0.261]], "relaxed_in": "r²SCAN", "starting_structure": "a calculated one from the Alexandria database"}, "ground_state": {"method": "r²SCAN", "program": "dft", "energy_above_hull_meV_per_atom": 14, "band_gap_eV": 1.08, "band_gap_with_spin_orbit_eV": 0.89, "magnetic_order": "antiferromagnetic", "kind_of_order_is_decided_in_this_method": false}, "notes_on_the_results": {"notes": ["HSE06 was started in more than one way, since it can stay in whichever state of an open shell it begins with.", "The run that is given began from a filling of the orbitals that a search in PBEsol+U had found, with a U on the d or f orbitals in its semilocal first stage alone.", "It ends 0.8 meV per atom below the state that HSE06 reaches from r²SCAN's moments alone, on the same structure.", "Its orbitals have less symmetry than the structure, which wasn't relaxed in that state.", "A distortion would probably widen the gap, and an edge may lie at only some of the k-points that the structure makes equivalent.", "Another state of the electrons lies only 0.8 meV per atom above this one in HSE06, and has a gap of about 2.2 eV, so the result hangs on a very small difference in energy.", "HSE06 with spin–orbit coupling isn't set up here for magnets. The change that the coupling makes in r²SCAN would leave a gap of 2.40 eV, but what it does to this partly filled shell there needn't hold in HSE06.", "The remaining notes are on the crystal's structure and ground state.", "The ground state's moments on plutonium are the spins alone, without the orbital moments that spin–orbit coupling brings. The real moments on plutonium, and their order, may be quite different, or they may vanish.", "The magnetic order is undecided, since the lowest states are too close to rank with confidence.", "The gap depends on the order: in r²SCAN and on the same k-points, another state, with a net moment of 6.0 μB per formula unit, has a gap that is 0.15 eV narrower."]}, "run_times": {"this_property": ["HSE06 single point with band energies, 2 runs (24 atoms, 24 k-points, bands at 7 k-points, spin-polarised): 16 to 23 min each on 16 vCPUs (Intel Xeon).", "PBEsol+U single point, 2 runs (24 atoms, 12 k-points, spin-polarised): 29 to 50 s each on 4 vCPUs (Intel Xeon).", "PBEsol+U search for the lowest filling of the orbitals (24 atoms, 12 k-points, spin-polarised, light settings): 5.7 min on 4 vCPUs (Intel Xeon).", "Together these used 11 vCPU-hours."]}}